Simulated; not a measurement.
{"formula": "AgVAsO6", "space_group": "C2/c", "property": "effective masses", "method": {"name": "r²SCAN without spin–orbit coupling or phonons, as the bare bands' conductivity masses, averaged over each edge's carriers at 300 K", "program": "The DFT code and BoltzTraP2 26.3.1", "known_error": "We have no test on magnets, whose masses depend strongly on the functional."}, "notes": ["A carrier's mass is the harmonic mean over directions.", "The distance to the next band is the least at one k-point, among the states within 0.1 eV of the edge.", "The moments are held in their order, which a real crystal may have lost at 300 K. Another order, even of nearly the same energy, can halve or double a heavy mass.", "The remaining notes are on the crystal's structure and ground state.", "r²SCAN can choose the wrong magnetic order, or give one to a crystal that really has none."], "caution": "Some of these results are doubtful; see the notes after them.", "values": {"electron_mass_mₑ": 1.9, "electron_masses_by_direction_mₑ": {"along b": 1.3, "at 23° from [101]": 1.5, "at 14° from [10−1]": 5.1}, "electron_density_of_states_mass_mₑ": 2.6, "effective_density_of_conduction_states_at_300_K_per_cm3": 1.1e+20, "distance_to_the_next_conduction_band_of_its_spin_eV": 0.01, "hole_mass_mₑ": 2.4, "hole_masses_by_direction_mₑ": {"at 17° from [101]": 1.0, "at 20° from [10−1]": 5.5, "along b": 8.0}, "hole_density_of_states_mass_mₑ": 6.9, "effective_density_of_valence_states_at_300_K_per_cm3": 4.5e+20, "distance_to_the_next_valence_band_of_its_spin_eV": 0.0}, "structure": {"cell": {"a": 4.804, "b": 8.804, "c": 9.534, "beta": 92.13}, "sites": [["Ag", "4a", 0, 0, 0], ["V", "4e", 0, 0.3034, 0.25], ["As", "4e", 0, 0.631, 0.25], ["O", "8f", 0.1431, 0.4723, 0.3527], ["O", "8f", 0.1983, 0.2308, 0.8535], ["O", "8f", 0.1999, 0.156, 0.3621]], "relaxed_in": "r²SCAN", "starting_structure": "a calculated one from the Alexandria database"}, "ground_state": {"method": "r²SCAN", "program": "dft", "energy_above_hull_meV_per_atom": 73, "magnetic_order": "antiferromagnetic", "kind_of_order_is_decided_in_this_method": false}, "notes_on_the_results": {"notes": ["The gap of these bands, 0.48 eV, is well under HSE06's, 1.82, so their edges may be other states than the real ones, or have other shapes.", "The magnetic cell is twice as large as the crystal's primitive cell. That folds the bands, so the next band can be the same one, brought from another wavevector.", "The remaining notes are on the crystal's structure and ground state.", "The crystal's relaxation began in space group P-31c with 18 atoms in the primitive cell, and didn't keep that symmetry.", "The magnetic order is undecided, since the states that were compared may fill their orbitals differently.", "Against the structure on which the magnetic orders were first compared, the lowest one's relaxation strains the crystal by up to 3.3% and shifts atoms by up to 0.36 Å.", "Without a U, the gap in r²SCAN of a compound with moments on an open d shell can be several times too narrow."]}, "run_times": {"this_property": ["r²SCAN single point with band energies, 8 runs (36 atoms, 300 k-points, spin-polarised): from 90 s (bands at 2 k-points) to 3.0 min (bands at 266 k-points) on 16 vCPUs (AMD EPYC), summing to 19 min.", "BoltzTraP2, band interpolation and Boltzmann transport (36 atoms, 10 bands, 522 irreducible k-points): 8 s on 4 vCPUs (AMD EPYC).", "Together these used 5.0 vCPU-hours."]}}